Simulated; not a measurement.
{"formula": "AuScO2", "space_group": "R-3m", "property": "lattice thermal conductivity", "of": {"temperature_K": 600}, "method": {"name": "the phonons' Boltzmann equation with three-phonon, four-phonon and isotope scattering, and wave-like tunnelling between branches, on forces from r²SCAN", "program": "The DFT code, phono3py 4.13 and FourPhonon 1.3, with our own scripts for the force constants", "known_error": "In our test of r²SCAN near 300 K on 7 crystals with such strongly damped phonons, it was typically a factor of 1.4 from the measured value, and mostly too low."}, "notes": ["The crystal is taken as perfectly ordered, and any mixing of its elements on one kind of site, as in a solid solution, would usually lower the conductivity, and greatly if their masses differ widely.", "The conductivity is a mean over directions, for the perfect lattice as it is at 0 K, whether or not that survives to this temperature.", "The force constants were fitted to the forces in 108 randomly displaced supercells, with Born charges found by perturbation theory with r²SCAN.", "The strongest bonds set the cubic forces' share, which says little of a loosely held atom.", "The carriers' medians are weighted by the heat that each mode carries, and that of the free path needn't be the product of the other two. These medians follow whichever modes still carry the heat, so more scattering can raise them.", "Branches are counted from the lowest at each wavevector.", "The phonons' mesh has 3,969 wavevectors, and a listed mode's share of the heat is that of all its equivalent wavevectors together. The modes nearest Γ also stand for the longer waves that the mesh misses, so their shares, and those of the lowest frequencies, depend on the mesh. The four-phonon rates are sampled at random, so the lifetime and share of a mode that is scattered mostly that way can be far off.", "Tunnelling between branches is in the conductivity, and is left out of the shares of the heat and of the medians.", "Wavevectors q are in the reciprocal axes of the conventional cell.", "The values leave out spin–orbit coupling.", "The remaining notes are on the crystal's structure and ground state.", "In our tests on compounds of Rh, Ir, Pd, Pt or Au with oxygen or a halogen, the gap in r²SCAN was typically 30 to 50% narrower than HSE06's, which may itself be too wide.", "With spin–orbit coupling a gap in r²SCAN is usually too narrow, so it needn't be nearer the real one than the gap without."], "caution": "Some of these results are doubtful; see the notes after them.", "values": {"conductivity_W_per_m_K": 7.6, "conductivity_by_axis_W_per_m_K": {"a": 7.0, "b": 7.0, "c": 8.7}, "isotopically_pure_conductivity_W_per_m_K": 7.6, "conductivity_in_100_nm_grains_W_per_m_K": 5.9, "conductivity_by_axis_within_one_100_nm_grain_W_per_m_K": {"a": 5.6, "b": 5.6, "c": 6.4}, "frequency_below_which_heat_is_carried_in_100_nm_grains_cm-1": {"50%": 113, "90%": 320}, "percent_of_heat_by_the_lowest_three_branches_in_100_nm_grains": 48, "lattice_thermal_diffusivity_mm2_per_s": 2.7, "isochoric_heat_capacity_MJ_per_m3_K": 2.82, "heat_carriers": {"median_free_path_nm": 14, "median_speed_km_per_s": 3.0, "median_lifetime_ps": 4.6, "percent_of_heat_capacity_that_carries_half_the_heat": 3.0}, "frequency_below_which_heat_is_carried_cm-1": {"50%": 92, "90%": 282}, "percent_of_heat_by_frequency_cm-1": {"0 to 50": 33, "50 to 100": 20, "100 to 150": 17, "150 to 200": 10, "200 to 250": 6, "250 to 300": 5, "300 to 350": 2, "350 to 400": 2, "over 400": 5}, "percent_of_heat_by_branch": {"1": 19, "2": 14, "3": 26, "4": 15, "5": 15, "6": 6, "7 to 12": 6}, "modes_that_carry_the_most_heat": [{"branch": 2, "at": "q = (1/21, 0, 0)", "equivalent_wavevectors": 6, "frequency_cm-1": 16, "speed_km_per_s": 2.7, "lifetime_ps": 100, "percent_of_heat": 1.9}, {"branch": 1, "at": "q = (1/21, 0, 0)", "equivalent_wavevectors": 6, "frequency_cm-1": 8, "speed_km_per_s": 1.4, "lifetime_ps": 310, "percent_of_heat": 1.6}, {"branch": 1, "at": "q = (0, 1/21, 1/3)", "equivalent_wavevectors": 6, "frequency_cm-1": 19, "speed_km_per_s": 2.5, "lifetime_ps": 99, "percent_of_heat": 1.5}, {"branch": 2, "at": "q = (1/21, 0, 1/3)", "equivalent_wavevectors": 6, "frequency_cm-1": 25, "speed_km_per_s": 3.0, "lifetime_ps": 63, "percent_of_heat": 1.4}, {"branch": 1, "at": "q = (0, 0, 1/3)", "equivalent_wavevectors": 2, "frequency_cm-1": 10, "speed_km_per_s": 1.7, "lifetime_ps": 420, "percent_of_heat": 1.3}, {"branch": 2, "at": "q = (0, 0, 1/3)", "equivalent_wavevectors": 2, "frequency_cm-1": 10, "speed_km_per_s": 1.7, "lifetime_ps": 420, "percent_of_heat": 1.3}, {"branch": 2, "at": "q = (1/21, 1/21, 1/3)", "equivalent_wavevectors": 12, "frequency_cm-1": 33, "speed_km_per_s": 2.9, "lifetime_ps": 35, "percent_of_heat": 1.2}, {"branch": 2, "at": "q = (0, 1/21, 1/3)", "equivalent_wavevectors": 6, "frequency_cm-1": 25, "speed_km_per_s": 3.0, "lifetime_ps": 48, "percent_of_heat": 1.1}], "heat_capacity_weighted_anharmonic_linewidth_percent_of_frequency": 4.2, "that_linewidth_without_four_phonon_scattering_percent": 2.4, "cubic_forces_at_classical_thermal_displacements_percent_of_harmonic": 27, "four_phonon_percent_of_heat_carrying_phonons_scattering": 20, "tunnelling_percent_of_conductivity": 3}, "structure": {"cell": {"a": 3.236, "c": 18.255}, "sites": [["Au", "3a", 0, 0, 0], ["Sc", "3b", 0, 0, 0.5], ["O", "6c", 0, 0, 0.112]], "relaxed_in": "r²SCAN", "starting_structure": "a calculated one from the Open Quantum Materials Database"}, "ground_state": {"method": "r²SCAN", "program": "dft", "energy_above_hull_meV_per_atom": 18, "magnetic_order": "none"}, "notes_on_the_results": {"notes": ["The conductivity would be 45% higher without four-phonon scattering, and unchanged in the relaxation-time approximation. The rise without four-phonon scattering is more than those collisions' share suggests, partly since it rests on modes with little other scattering, which are sampled coarsely.", "Our own correction for the longest sound waves, which phono3py's mesh samples poorly, gives 6% of the conductivity.", "The grains' walls are taken to scatter every phonon. The conductivity in grains includes 0.26 W/(m K) of tunnelling, which was calculated again with the walls' scattering added to the modes' widths. The values by axis within one grain include tunnelling.", "Tunnelling isn't calculated again for the mean values without four-phonon scattering and with one isotope of each element, but is held at 0.26 W/(m K).", "By the fitted force constants, the lowest optical mode at Γ is 113 cm⁻¹, moving the atoms mostly perpendicular to c, with 53% of its kinetic energy on Sc, 28% on Au and 19% on O; and the lowest mode of the waves that double the cell, at q = (0, 0, 3/2), is 51 cm⁻¹, moving the atoms mostly perpendicular to c, with 61% of its kinetic energy on Sc and 39% on O. A mode can be low because its atoms are heavy, so these shares needn't show which atom is held most loosely.", "At 600 K its phonons are strongly damped. Heat then also shifts their frequencies, which is left out, and can change the value by a third or more.", "A separate calculation of its harmonic spectrum, by frozen waves, found no imaginary mode at its own wavevectors."]}, "run_times": {"this_property": ["Drawing of randomly displaced supercells: 1 s on 4 vCPUs (Intel Xeon).", "r²SCAN single point, 112 runs: from 8 s (16 atoms, 12 k-points) to 49 s (32 atoms, 18 k-points) on 4 vCPUs (Intel Xeon), summing to 32 min.", "r²SCAN DFPT permittivity and Born charges with their ground state (4 atoms, 338 k-points, further k-points of its own for the field's response): 32 s on 4 vCPUs (Intel Xeon).", "phono3py and FourPhonon, phonon Boltzmann transport with three-phonon scattering and randomly sampled four-phonon processes, after a fit of force constants to given forces (4 atoms, 3,969 three-phonon q-points): 3.2 min on 16 vCPUs (AMD EPYC).", "Together these used 3.0 vCPU-hours."]}}